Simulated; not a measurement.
{"formula": "Nb2FeGe2", "space_group": "C2/m", "property": "orbital make-up of the electronic states", "method": {"name": "r²SCAN, with Löwdin's projections of the states", "program": "our DFT code", "known_error": "In our tests on 61 crystals, our DFT code and VASP agreed within 0.05 eV on a centre and 1 point on a share nine times in ten, but another choice of orbitals often changes a share by 10 to 60% of itself, and typically moves a centre by 0.1 eV, or by 0.3 for an early metal's d and 0.7 for a metal's p."}, "notes": ["Our DFT code projects the states on free atoms' orbitals, made orthogonal by Löwdin's method, and our own script averages over energy, so counts and shares are approximate.", "A shell's centre is the mean energy of the middle 80% of its filled states, over all its element's atoms, and its marks are the means around their 10% and 90% points. Its count includes its share of the bonds, so a formally empty shell has one too.", "Energies are from the Fermi level, and states are counted down to −12 eV, or −17 for Nb 4d, Ge 4s and Ge 4p. A shell may have gaps between its marks, so its centre is a mean and needn't be a level. Weight in a distant band can pull a mark far out, and the centre too.", "Densities of states are of both spins, and are converged to about 5%, except beside narrow peaks and in dips. Those at the Fermi level are averaged over about 0.1 eV, so beside a steep edge they take in its tail.", "The rest of the states lies in shells that aren't named, such as most elements' outer s, or in no orbital, as between the atoms. Most metals' empty p shells aren't projected on, so their neighbours' counts and shares take in part of that weight.", "The remaining notes are on the crystal's structure and ground state.", "r²SCAN puts the magnetic metals Cr, Fe and Co too low in energy beside many of their compounds, so one that has been made can seem unstable, most of all where that element is among its competing phases.", "r²SCAN can give a metal moments that are too large, or that the real one lacks, and can choose the wrong order."], "values": {"filled_shells": {"Nb 4d": {"electrons_per_atom": 4.3, "centre_eV": -2.58, "lower_mark_eV": -6.4, "upper_mark_eV": -0.6}, "Fe 3d": {"electrons_per_atom": 6.9, "centre_eV": -2.36, "lower_mark_eV": -4.4, "upper_mark_eV": -0.6}, "Ge 4s": {"electrons_per_atom": 1.3, "centre_eV": -9.95, "lower_mark_eV": -11.7, "upper_mark_eV": -6.1}, "Ge 4p": {"electrons_per_atom": 2.9, "centre_eV": -4.14, "lower_mark_eV": -7.0, "upper_mark_eV": -1.9}}, "states_at_the_fermi_level_per_eV_per_atom": 0.42, "mean_states_per_eV_per_atom_in_ranges_from_the_fermi_level": {"−1.5 to 0 eV": 0.69, "−0.3 to 0 eV": 0.54, "0 to 0.3 eV": 0.52, "0 to 1.5 eV": 0.74}, "shares_at_the_fermi_level_percent": {"Nb 4d": 54, "Fe 3d": 35, "Ge 4p": 6, "Ge 4s": 1, "the rest": 4}, "states_at_the_fermi_level_per_eV_per_atom_of_its_element": {"Nb 4d": 0.56, "Fe 3d": 0.75, "Ge 4s": 0.008, "Ge 4p": 0.066}}, "structure": {"cell": {"a": 9.665, "b": 3.875, "c": 9.294, "beta": 117.63}, "sites": [["Nb", "4i", 0.0047, 0, 0.1739], ["Nb", "4i", 0.185, 0, 0.6017], ["Fe", "4i", 0.2868, 0, 0.1414], ["Ge", "4i", 0.3527, 0, 0.9266], ["Ge", "4i", 0.4705, 0, 0.6193]], "relaxed_in": "r²SCAN", "starting_structure": "a calculated one from the Alexandria database"}, "ground_state": {"method": "r²SCAN", "program": "our DFT code", "energy_above_hull_meV_per_atom": 132, "magnetic_order": "antiferromagnetic"}, "notes_on_the_results": {"notes": ["Within 1.5 eV of the Fermi level the density of states, per eV and atom and averaged over about 0.1 eV, is highest (1.08) at the upper end of that range. Within 1.5 eV of the Fermi level it is lowest (0.42) at the Fermi level."]}, "run_times": {"this_property": ["Our DFT code, r²SCAN single point with density of states (20 atoms, 400 k-points, 2,023-point k-mesh for the density of states, spin-polarised): 4.0 min on 16 vCPUs (AMD EPYC)."]}}